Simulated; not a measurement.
{"formula": "Y2WO6", "space_group": "P2_12_12_1", "property": "band gap", "method": {"name": "HSE06, without phonons or spin–orbit coupling, but for the values that name the coupling", "program": "dft"}, "notes": ["HSE06's band edges were sought on its k-mesh, at points where the ground state's bands lie at or near their edges, and where its own levels pointed to a narrower gap. So a place that symmetry doesn't fix is usually taken from those bands, and is only rough.", "Coordinates of k are in the reciprocal axes of the conventional cell.", "The remaining notes are on the crystal's structure and ground state.", "A real form can lie above another if it is made at high pressure or temperature. DFT can also misrank two forms, as r²SCAN puts rutile above anatase, and hcp Co above bcc."], "values": {"band_gap_eV": 4.82, "gap_type": "indirect", "valence_top_at": "zone-boundary point k = (0, 0.5, 0.5)", "conduction_bottom_at": "Γ", "least_direct_gap_eV": 4.86, "least_direct_gap_at": "near k = (0.05, 0, 0)", "band_gap_with_spin_orbit_eV": 4.76}, "structure": {"cell": {"a": 5.231, "b": 8.58, "c": 20.807}, "sites": [["Y", "4a", 0.0083, 0.2478, 0.3006], ["Y", "4a", 0.0397, 0.7447, 0.932], ["Y", "4a", 0.0426, 0.0859, 0.0652], ["Y", "4a", 0.0886, 0.1041, 0.8347], ["W", "4a", 0.0142, 0.4773, 0.811], ["W", "4a", 0.0674, 0.4812, 0.0569], ["O", "4a", 0.1228, 0.8266, 0.6331], ["O", "4a", 0.1025, 0.8171, 0.4014], ["O", "4a", 0.179, 0.6218, 0.753], ["O", "4a", 0.1786, 0.1092, 0.3804], ["O", "4a", 0.1851, 0.0456, 0.502], ["O", "4a", 0.2074, 0.4517, 0.6212], ["O", "4a", 0.2139, 0.3793, 0.5025], ["O", "4a", 0.2081, 0.1263, 0.6407], ["O", "4a", 0.2262, 0.3181, 0.7784], ["O", "4a", 0.2407, 0.3249, 0.016], ["O", "4a", 0.2279, 0.4455, 0.3711], ["O", "4a", 0.2456, 0.0283, 0.2503]], "relaxed_in": "r²SCAN", "starting_structure": "a measured one from the Crystallography Open Database"}, "ground_state": {"method": "r²SCAN", "program": "dft", "energy_above_hull_meV_per_atom": 25, "band_gap_eV": 3.74, "band_gap_with_spin_orbit_eV": 3.68, "magnetic_order": "none"}, "notes_on_the_results": {"notes": ["HSE06 with spin–orbit coupling gave no result. By the plan of the DFT code, the quick way to the hybrid's levels with spin–orbit coupling needs more memory than this cell's run had here, and no run with more gave a result. Another build or program may need far less.", "The gap with spin–orbit coupling is HSE06's, less the 0.06 eV that the coupling takes from the gap in r²SCAN on this structure.", "The remaining notes are on the crystal's structure and ground state.", "The crystal lies 25 meV per atom above another structure of this formula, one from the Materials Project in space group P2/c."], "on_the_method": {"known_error": "In our tests on 35 oxides of early transition metals to which it gave over 4 eV, HSE06's gap was always wider than the measured one, mostly an edge of absorption, by 1.0 eV on average."}}, "run_times": {"this_property": ["HSE06 single point with band energies, 2 runs (72 atoms): 2.5 min (6 k-points, bands at 4 k-points) and 3.1 min (8 k-points, bands at 5 k-points) on 32 vCPUs (AMD EPYC).", "The DFT code, check of an input that wasn't run, unfinished: 35 s on 32 vCPUs (Intel Xeon).", "r²SCAN+SOC single point with band energies (72 atoms, 12 k-points, with a search for the band edges over many further k-points): 14 min on 16 vCPUs (AMD EPYC).", "Together these used 7.0 vCPU-hours.", "Of these, the runs added for a study of the band edges with spin–orbit coupling (methods run: r²SCAN+SOC) used 3.7 vCPU-hours.", "A calculation may also rest on runs that weren't added for it."]}}